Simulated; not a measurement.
{"material": "amorphous B₄₇N₂₉Si₂₄ at 2.443 g/cm³", "nominal_atomic_percent": {"B": 47.0, "N": 29.0, "Si": 24.0}, "how_its_cells_were_made": "Learned potentials (NEPs) cooled 6 melts of about 100 atoms (starting temperature 3300 to 3900 K) at 7.3 to 140 K/ps, at the stated density. Of several coolings of each, the amorphous one of lowest energy was annealed by the learned potential PET-MAD. The amorphous ones were 5 from NEP89. VASP, in r²SCAN+rVV10 without spin, then relaxed each glass's atoms at 0 K. Springs hindered gas molecules from forming while it was hot. The density is an input. So fast a quench leaves far more dangling bonds than a real film has, and the composition may really crystallise or unmix.", "remarks": ["Some of these results are doubtful; see the notes after them."], "cell": "Number 5 of 5. One cell's values scatter about the glass's.", "atoms_in_the_cell": {"B": 47, "N": 29, "Si": 24}, "structure": {"method": "A learned potential's quench, last relaxed in r²SCAN+rVV10 by our DFT code.", "cubic_cell_side_angstrom": 10.259, "positions_angstrom": {"B": [[9.73, 8.11, 6.5], [1.51, 3.27, 10.15], [2.2, 8.53, 6.0], [3.1, 2.36, 9.36], [7.1, 2.33, 1.41], [3.52, 3.26, 7.0], [5.17, 3.74, 8.54], [0.47, 3.64, 8.66], [5.12, 8.24, 5.8], [1.01, 8.67, 7.27], [3.52, 6.58, 1.74], [3.65, 9.17, 6.34], [0.38, 10.25, 7.57], [8.67, 9.64, 0.44], [3.98, 8.27, 7.77], [6.05, 6.02, 9.14], [5.22, 8.42, 9.93], [5.67, 6.39, 4.33], [1.81, 0.88, 8.13], [1.58, 9.48, 8.74], [0.68, 0.58, 9.41], [1.37, 2.18, 8.94], [1.87, 4.25, 5.37], [5.12, 1.6, 2.82], [1.54, 4.75, 7.71], [9.2, 10.03, 2.06], [1.53, 2.72, 1.54], [2.18, 5.11, 3.23], [9.92, 6.38, 6.84], [5.99, 6.75, 1.2], [6.23, 3.98, 3.27], [0.46, 1.94, 0.31], [8.99, 4.53, 1.6], [1.39, 6.22, 0.16], [7.65, 3.62, 2.44], [1.49, 4.81, 9.47], [1.89, 7.14, 7.46], [6.84, 8.32, 6.01], [5.07, 10.07, 5.86], [4.49, 8.59, 2.0], [3.01, 1.91, 1.55], [8.14, 8.74, 6.87], [2.92, 0.07, 3.07], [10.06, 0.33, 0.63], [8.57, 8.47, 5.13], [5.44, 10.21, 8.27], [2.31, 9.91, 7.19]], "N": [[4.89, 7.15, 2.05], [4.96, 8.89, 8.58], [4.66, 7.22, 4.93], [1.47, 0.18, 3.27], [9.23, 3.74, 8.65], [2.82, 6.34, 2.96], [1.75, 7.82, 4.88], [2.88, 6.42, 0.49], [7.24, 5.84, 8.4], [3.6, 9.01, 3.07], [2.3, 3.99, 6.71], [0.46, 7.3, 0.27], [1.02, 6.05, 7.26], [3.94, 2.95, 8.35], [6.01, 0.67, 9.34], [3.64, 1.68, 0.27], [6.01, 1.45, 1.66], [3.67, 1.19, 2.64], [5.45, 0.59, 7.0], [6.4, 3.3, 7.9], [4.5, 3.03, 5.99], [5.25, 2.93, 3.37], [3.21, 7.05, 8.05], [4.83, 9.27, 0.8], [5.83, 7.14, 10.08], [7.78, 2.2, 0.16], [2.75, 4.22, 4.26], [5.54, 5.03, 4.07], [4.98, 5.04, 9.13]], "Si": [[7.82, 4.29, 7.81], [0.58, 9.04, 2.64], [3.36, 5.74, 9.22], [7.66, 6.79, 4.28], [9.0, 7.65, 0.13], [0.39, 1.41, 2.58], [0.11, 7.35, 4.49], [9.01, 2.94, 3.73], [8.49, 5.18, 5.81], [4.38, 3.81, 4.49], [8.67, 0.38, 7.37], [7.71, 0.72, 9.54], [0.61, 4.36, 2.21], [5.95, 2.22, 6.6], [5.07, 0.71, 0.47], [9.06, 3.27, 0.06], [6.02, 0.24, 4.17], [7.9, 6.18, 1.8], [1.29, 8.85, 0.33], [8.44, 7.11, 8.12], [0.13, 4.89, 4.62], [3.23, 7.6, 4.06], [8.18, 9.96, 3.8], [7.95, 1.62, 5.44]]}}, "density": {"method": "It's an input.", "g_per_cm3": 2.44}, "pressure": {"method": "The static pressure at that density, in r²SCAN+rVV10 by our DFT code.", "known_error": "It was within 1.5 GPa of VASP's in 19 films. It depends on the quench, and isn't a prediction of a deposited film's stress.", "gpa": 3.0}, "thermal_conductivity": {"method": "Calculated by the harmonic theory of Allen and Feldman, in r²SCAN+rVV10 without spin, by our plane-wave PAW DFT code. That relaxed the cell's atoms again at its volume, to 0.003 eV/Å, and found its force constants by perturbation theory, at 500 eV and the k-point (¼, ¼, ¼). They were interpolated to 4×4×4 wavevectors. The long-ranged forces of the Born charges are left out in this cell, where the filled and empty levels at that k-point, which may be a defect's, lie within 0.5 eV, and the levels there are smeared by 0.05 eV. A mode's diffusivity sums its couplings to the others by the heat flux, and we gave that sum's delta function a Gaussian's standard deviation of 1.8 meV, which is four spacings of the lower half of the modes. The modes have Bose–Einstein statistics, and the structure is frozen at every temperature. Anharmonicity, the long free paths of sound waves, any electrons' heat and a film's interfaces are left out.", "known_error": "It failed its check, and can read far too low. For 17 films of silicon nitride, silicon and carbon at room temperature, it gave a median 0.7 of the measured value, and 0.4 to 1.0 for eight in ten. It told them apart no better than one constant does. Hydrogenated silicon came out at a third of the measured value, and a bulk diamond-like carbon at under a tenth. Three carbon films read 0.8 to 1.5 at room temperature, and 0.4 to 0.9 at 100 K.", "cautions": ["Some of these results are doubtful; see the notes after them."], "at_300_k_w_per_m_k": 1.06, "along_x_y_and_z_at_300_k_w_per_m_k": [1.09, 1.06, 1.04], "by_temperature_w_per_m_k": {"100 K": 0.444, "150 K": 0.676, "200 K": 0.847, "250 K": 0.972, "300 K": 1.06, "400 K": 1.18, "500 K": 1.26, "600 K": 1.3}, "notes_on_the_results": {"cautions": ["In this cell, halving or doubling the Gaussian changes the value at 100 K by 15%."]}}, "notes_on_the_results": {"remarks": ["1 of the 6 melts ended with crystallites or stacked layers, and is left out."]}, "run_times": ["r²SCAN+rVV10 relaxation, perturbation theory and Allen–Feldman sums in our DFT code (100 atoms): 431 s on 16 vCPUs (AMD EPYC)."]}